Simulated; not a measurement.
{"formula": "Rb3Hg2ZnF9", "space_group": "P-3m1", "property": "effective masses", "method": {"name": "r²SCAN without spin–orbit coupling or phonons, as the bare bands' conductivity masses, averaged over each edge's carriers at 300 K", "program": "The DFT code and BoltzTraP2 26.3.1"}, "notes": ["A carrier's mass is the harmonic mean over directions.", "The distance to the next band is the least at one k-point, among the states within 0.1 eV of the edge.", "Spin–orbit coupling on its heavy atoms can change the masses markedly.", "The remaining notes are on the crystal's structure and ground state.", "The gap of a halide in r²SCAN is typically 25 to 35% too narrow, by our tests."], "caution": "Some of these results are doubtful; see the notes after them.", "structure": {"cell": {"a": 6.191, "c": 7.609}, "sites": [["Rb", "1a", 0, 0, 0], ["Rb", "2d", "1/3", "2/3", 0.3301], ["Hg", "2d", "1/3", "2/3", 0.8154], ["Zn", "1b", 0, 0, 0.5], ["F", "3e", 0.5, 0, 0], ["F", "6i", 0.1546, 0.8454, 0.6523]], "relaxed_in": "r²SCAN", "starting_structure": "a calculated one from the Alexandria database"}, "values": {"electron_mass_mₑ": 0.43, "electron_masses_by_direction_mₑ": {"in the ab plane": 0.42, "along c": 0.46}, "electron_density_of_states_mass_mₑ": 0.42, "effective_density_of_conduction_states_at_300_K_per_cm3": 6.9e+18, "conduction_bottom_at": "Γ", "distance_to_the_next_conduction_band_eV": 2.62, "hole_mass_mₑ": 1.0, "hole_masses_by_direction_mₑ": {"in the ab plane": 1.0, "along c": 1.0}, "hole_density_of_states_mass_mₑ": 6.8, "effective_density_of_valence_states_at_300_K_per_cm3": 4.5e+20, "valence_top_at": "A", "distance_to_the_next_valence_band_eV": 0.0}, "ground_state": {"method": "r²SCAN", "program": "dft", "energy_above_hull_meV_per_atom": 5, "magnetic_order": "none"}, "notes_on_the_results": {"notes": ["Two bands meet at the valence top, to within 5 meV.", "HSE06 puts the valence top at M, so the holes' masses may differ from these.", "The gap of these bands, 1.82 eV, is well under HSE06's with spin–orbit coupling, 3.08, so their edges may be other states than the real ones, or have other shapes."], "on_the_method": {"known_error": "These bands' gap is far from HSE06's, which our tests don't cover, and a light band's mass can then be off by a factor of two or more."}}, "run_times": {"this_property": ["r²SCAN single point with band energies, 2 runs (15 atoms, 36 k-points): 5 s (bands at 1 k-point) and 8 s (bands at 38 k-points) on 4 vCPUs.", "r²SCAN single point with band energies, 5 runs (15 atoms, 36 k-points): from 11 s (bands at 320 k-points) to 71 s (bands at 258 k-points) on 16 vCPUs (Intel Xeon), summing to 2.3 min.", "BoltzTraP2, band interpolation and Boltzmann transport (15 atoms, 3 bands, 598 irreducible k-points): 17 s on 4 vCPUs (Intel Xeon).", "Together these used 39 vCPU-minutes."]}}